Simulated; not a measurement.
{"formula": "CdZnSe2", "space_group": "R3m", "property": "effective masses", "method": {"name": "r²SCAN+rVV10 without spin–orbit coupling or phonons, as the bare bands' conductivity masses, averaged over each edge's carriers at 300 K", "program": "The DFT code and BoltzTraP2 26.3.1", "known_error": "In our tests against HSE06 with spin–orbit coupling, r²SCAN's mean masses were 8% off for the electrons of 12 semiconductors and 13% off for the holes of nine, which were mostly too light."}, "notes": ["A carrier's mass is the harmonic mean over directions.", "The distance to the next band is the least at one k-point, among the states within 0.1 eV of the edge.", "Spin–orbit coupling splits a degenerate valence top, and can make the holes' density-of-states mass lighter.", "The remaining notes are on the crystal's structure and ground state.", "The gap in r²SCAN+rVV10 is typically 20 to 30% too narrow, by our tests."], "structure": {"cell": {"a": 4.135, "c": 20.51}, "sites": [["Cd", "3a", 0, 0, 0], ["Zn", "3a", 0, 0, 0.4974], ["Se", "3a", 0, 0, 0.1282], ["Se", "3a", 0, 0, 0.6161]], "relaxed_in": "r²SCAN+rVV10", "starting_structure": "a calculated one from the Materials Project"}, "values": {"electron_mass_mₑ": 0.12, "electron_masses_by_direction_mₑ": {"in the ab plane": 0.11, "along c": 0.12}, "electron_density_of_states_mass_mₑ": 0.11, "effective_density_of_conduction_states_at_300_K_per_cm3": 9.2e+17, "conduction_bottom_at": "Γ", "distance_to_the_next_conduction_band_eV": 1.67, "hole_mass_mₑ": 0.64, "hole_masses_by_direction_mₑ": {"in the ab plane": 0.49, "along c": 1.8}, "hole_density_of_states_mass_mₑ": 1.5, "effective_density_of_valence_states_at_300_K_per_cm3": 4.6e+19, "valence_top_at": "Γ", "distance_to_the_next_valence_band_eV": 0.0}, "ground_state": {"method": "r²SCAN+rVV10", "program": "dft", "energy_above_hull_meV_per_atom": 27, "magnetic_order": "none"}, "notes_on_the_results": {"notes": ["Two bands meet at the valence top.", "The remaining notes are on the crystal's structure and ground state.", "Another structure of this formula, one built by analogy in space group I-42d, lies 23 meV per atom below the crystal."]}, "run_times": {"this_property": ["r²SCAN+rVV10 single point with band energies, 6 runs (4 atoms, 108 k-points): from 7 s (bands at 58 k-points) to 13 s (bands at 320 k-points) on 4 vCPUs (AMD EPYC), summing to 63 s.", "BoltzTraP2, band interpolation and Boltzmann transport (4 atoms, 4 bands, 671 irreducible k-points): 25 s on 4 vCPUs (Intel Xeon).", "Together these used 5.9 vCPU-minutes."]}}